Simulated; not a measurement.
{"formula": "YNi2SbO6", "space_group": "R3", "property": "effective masses", "method": {"name": "r²SCAN+U without spin–orbit coupling or phonons, as the bare bands' conductivity masses, averaged over each edge's carriers at 300 K", "program": "The DFT code and BoltzTraP2 26.3.1"}, "notes": ["A carrier's mass is the harmonic mean over directions.", "The distance to the next band is the least at one k-point, among the states within 0.1 eV of the edge.", "A density-of-states mass is that of one band with both spins which would hold as many carriers.", "The moments are held in their order, which a real crystal may have lost at 300 K. Another order, even of nearly the same energy, can halve or double a heavy mass.", "These masses can depend strongly on the U, and with the same U two codes differed by a quarter in one of our tests. Real carriers in such a crystal may hop as small polarons, which are left out.", "Coordinates of k are in the reciprocal axes of the conventional cell.", "The remaining notes are on the crystal's structure and ground state.", "In our tests on oxides of divalent Mn or Ni, the gap in r²SCAN with a U was mostly too narrow, by up to 1.8 eV.", "r²SCAN+U can choose the wrong magnetic order, or give one to a crystal that really has none."], "caution": "Some of these results are doubtful; see the notes after them.", "structure": {"cell": {"a": 5.279, "c": 14.329}, "sites": [["Y", "3a", 0, 0, 0], ["Ni", "3a", 0, 0, 0.2065], ["Ni", "3a", 0, 0, 0.7131], ["Sb", "3a", 0, 0, 0.5122], ["O", "9b", 0.0075, 0.3516, 0.7807], ["O", "9b", 0.0625, 0.6958, 0.2723]], "relaxed_in": "r²SCAN+U (U = 2.4 eV on Ni)", "starting_structure": "a calculated one from the Alexandria database"}, "values": {"electron_mass_mₑ": 0.44, "electron_masses_by_direction_mₑ": {"in the ab plane": 0.43, "along c": 0.47}, "electron_density_of_states_mass_mₑ": 0.35, "effective_density_of_conduction_states_at_300_K_per_cm3": 5.3e+18, "conduction_bottom_at": "Γ", "distance_to_the_next_conduction_band_of_its_spin_eV": 0.71, "distance_to_the_conduction_bottom_of_the_other_spin_eV": 0.02, "hole_mass_mₑ": 7.4, "hole_masses_by_direction_mₑ": {"in the ab plane": 8.2, "along c": 6.1}, "hole_density_of_states_mass_mₑ": 14, "effective_density_of_valence_states_at_300_K_per_cm3": 1.3e+21, "valence_top_at": "near k = (0.54, −0.17, 0.62)", "distance_to_the_next_valence_band_of_its_spin_eV": 0.0, "distance_to_the_valence_top_of_the_other_spin_eV": 0.09}, "ground_state": {"method": "r²SCAN+U", "program": "dft", "energy_above_hull_meV_per_atom": 39, "magnetic_order": "ferrimagnetic"}, "notes_on_the_results": {"notes": ["The remaining notes are on the crystal's structure and ground state.", "Its opposed Ni moments are equal, as in an antiferromagnet, and it counts as ferrimagnetic only because no symmetry relates their sites."], "on_the_method": {"known_error": "We have no test on magnets or on bands as narrow as its holes', whose masses depend strongly on the functional and the U, and whose real carriers often hop as small polarons."}}, "run_times": {"this_property": ["r²SCAN+U single point with band energies, 6 runs (10 atoms, 7×7×7 k-mesh, spin-polarised): from 14 s (bands at 87 k-points) to 31 s (bands at 320 k-points) on 16 vCPUs (AMD EPYC), summing to 2.3 min.", "r²SCAN+U single point with band energies (10 atoms, 7×7×7 k-mesh, bands at 1 k-point, spin-polarised): 30 s on 4 vCPUs (AMD EPYC).", "BoltzTraP2, band interpolation and Boltzmann transport (10 atoms, 6 bands, 454 irreducible k-points): 33 s on 4 vCPUs (Intel Xeon).", "Together these used 41 vCPU-minutes."]}}